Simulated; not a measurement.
{"formula": "Cs2NiAs2", "space_group": "Cmcm", "property": "spin–orbit splittings at the band edges", "method": {"name": "r²SCAN with spin–orbit coupling", "program": "dft", "known_error": "In our tests on 11 semiconductors with no atom heavier than tellurium, r²SCAN's split-off energies were typically 5% under the measured ones (in Carrier and Wei, arXiv:cond-mat/0403409), while its gaps are usually too narrow, and its spin splittings have had only one test against measurement (Sakano et al., arXiv:1205.3005)."}, "notes": ["The bands, and so the gap, were made self-consistent with spin–orbit coupling, with no atom moved.", "The crystal has an inversion, which with time reversal keeps every level twofold, so no band's spins are split.", "Coordinates of k are in the reciprocal axes of the conventional cell."], "caution": "The crystal's structure or ground state is in some doubt; see the notes after the results.", "structure": {"cell": {"a": 7.119, "b": 14.368, "c": 6.095}, "sites": [["Cs", "4c", 0, 0.2089, 0.25], ["Cs", "4c", 0, 0.598, 0.25], ["Ni", "4a", 0, 0, 0], ["As", "8g", 0.1693, 0.909, 0.25]], "relaxed_in": "r²SCAN+rVV10", "starting_structure": "a calculated one from the Materials Project"}, "values": {"r²SCAN_gap_without_the_coupling_eV": 0.55, "r²SCAN_gap_with_the_coupling_eV": 0.56, "valence_top_at": "Γ", "conduction_bottom_at": "near k = (0.58, 0, 0.31)", "valence_spin_splitting_meV": 0, "valence_spin_splitting_coefficient_α_eV_Å": 0, "conduction_spin_splitting_meV": 0, "conduction_spin_splitting_coefficient_α_eV_Å": 0}, "ground_state": {"method": "r²SCAN+rVV10", "program": "dft", "energy_above_hull_meV_per_atom": 0, "magnetic_order": "none"}, "notes_on_the_results": {"notes": ["Without the coupling, neither edge is a threefold level that lies clear of the other bands, so no split-off energy is given.", "The remaining notes are on the crystal's structure and ground state.", "At its size, the gap in r²SCAN+rVV10 is typically 20 to 40% too narrow, by our tests, and can be under half the real one."]}, "run_times": {"this_property": ["r²SCAN single point, 2 runs (10 atoms): 14 s (36 k-points) and 16 s (128 k-points) on 4 vCPUs.", "r²SCAN single point with band energies (10 atoms, 96 k-points, bands at 92 k-points): 9 s on 16 vCPUs (AMD EPYC).", "r²SCAN single point with band energies, 2 runs (10 atoms, 96 k-points): 17 s (bands at 30 k-points) and 18 s (bands at 34 k-points) on 4 vCPUs (AMD EPYC).", "r²SCAN+SOC single point with band energies (10 atoms, 48 k-points, with a search for the band edges over many further k-points): 14 s on 16 vCPUs (AMD EPYC).", "Together these used 10 vCPU-minutes."]}}